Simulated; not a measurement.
{"formula": "TlNiInCl6", "space_group": "P312", "property": "refractive index and optical absorption", "method": {"name": "r²SCAN+U+rVV10 by independent particles, moved to HSE06's gap, without excitons, local fields, phonons or spin–orbit coupling", "program": "dft", "known_error": "We have no test on magnets, and in our tests on 54 other crystals with direct gaps over 1.2 eV, it missed the refractive index measured below the gap by 3% on average."}, "notes": ["In a magnet one shift for all transitions is crude, and those within an ion's own shell, which colour many such crystals, are missing. If p, d or f levels of Tl form a band edge, spin–orbit coupling mixes them, which can brighten a weak or forbidden transition, though not one that parity forbids.", "The onsets share the error of HSE06's gap. In our tests on 44 magnetic insulators of 3d metals, HSE06 missed the measured gap, mostly an edge of absorption, by 0.7 eV on average, and was usually too wide.", "The remaining notes are on the crystal's structure and ground state.", "In our tests on five chlorides and bromides, the gap in r²SCAN with a U was up to 1.5 eV too narrow.", "r²SCAN+U+rVV10 can choose the wrong magnetic order, or give one to a crystal that really has none."], "caution": "Some of these results are doubtful; see the notes after them.", "structure": {"cell": {"a": 6.38, "c": 7.031}, "sites": [["Tl", "1a", 0, 0, 0], ["Ni", "1d", "1/3", "2/3", 0.5], ["In", "1f", "2/3", "1/3", 0.5], ["Cl", "6l", 0.013, 0.3733, 0.7004]], "relaxed_in": "r²SCAN+U+rVV10 (U = 2.4 eV on Ni)", "starting_structure": "a calculated one from the Alexandria database"}, "values": {"refractive_index_at_long_wavelengths": 1.85, "electronic_permittivity": 3.41, "refractive_index_at_589_nm": 1.89, "refractive_index_at_589_nm_by_polarisation": {"across c": 1.88, "along c": 1.9}, "birefringence_at_long_wavelengths": 0.012, "birefringence_at_589_nm": 0.015, "abbe_number": 27, "onset_of_direct_absorption_at_1_per_μm_eV": 4.02, "onset_above_band_gap_eV": 0.2, "onset_of_direct_absorption_at_10_per_μm_eV": 4.82, "direct_absorption_at_589_nm_per_μm": 0, "efficiency_of_an_ideal_solar_cell_0.5_μm_thick_by_direct_absorption_percent": 0.0}, "ground_state": {"method": "r²SCAN+U+rVV10", "program": "dft", "energy_above_hull_meV_per_atom": 28, "magnetic_order": "antiferromagnetic"}, "notes_on_the_results": {"notes": ["Every transition is moved up by 0.87 eV, which makes the least direct gap 3.90 eV, as in HSE06. The band gap in HSE06 is 3.82 eV, and without phonons nothing is absorbed between the two.", "The transition across r²SCAN+U+rVV10's least direct gap is weak: its Kane energy 2|p|²/m is 0.01 eV, as a mean over polarisations (0.02 across c and 0.00 along c). The first transition at that point whose mean Kane energy is 1 eV or more lies 2.06 eV higher.", "The polarisations' onsets lie close together: their spread, from where one reaches 1 per μm to where all do, is 0.06 eV.", "Up to 11 eV, the mean ε₂, smoothed by 0.1 eV, has 5 peaks, of which the lowest in energy and the most prominent are 0.41 at 4.3 eV, 1.5 at 5.0 eV, 4.3 at 7.3 eV and 4.1 at 10.3 eV.", "The order of its spins splits polarisations that the given structure makes alike, so the spread of the onsets is unsure, and the birefringence may owe something to that order."]}, "run_times": {"this_property": ["HSE06 single point with band energies (18 atoms, 18 k-points, bands at 7 k-points, spin-polarised): 2.6 min on 16 vCPUs (Intel Xeon).", "r²SCAN+U+rVV10 single point with independent-particle optics (18 atoms, 96 k-points, 185 bands, k·p interpolation between the k-points, spin-polarised): 3.4 min on 16 vCPUs (Intel Xeon).", "r²SCAN+U+rVV10 single point with independent-particle optics (18 atoms, 96 k-points, 1 k-point for the optics, 48 empty bands, spin-polarised): 1.9 min on 16 vCPUs (Intel Xeon).", "Together these used 2.1 vCPU-hours."]}}